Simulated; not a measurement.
{"formula": "KBaAuS2", "space_group": "P2/c", "property": "band gap", "method": {"name": "HSE06, without phonons or spin–orbit coupling, but for the values that name the coupling", "program": "dft", "known_error": "In our tests on 150 semiconductors to which it gave 1 to 4 eV, HSE06 missed the measured gap by 0.3 eV on average, and was up to about 1 eV too narrow in ionic ones."}, "notes": ["The change that spin–orbit coupling makes to the gap is from HSE06 made self-consistent with it.", "In our tests on 16 gaps under 4 eV, HSE06 with the coupling was 0.2 eV narrower than measured on average, and it can be 1 eV narrower in an ionic crystal.", "Coordinates of k are in the reciprocal axes of the conventional cell."], "values": {"band_gap_eV": 3.18, "gap_type": "indirect", "valence_top_at": "zone-boundary point k = (0.5, 0.5, 0)", "conduction_bottom_at": "Γ", "least_direct_gap_eV": 3.35, "least_direct_gap_at": "Γ", "band_gap_with_spin_orbit_eV": 3.05, "least_direct_gap_with_spin_orbit_eV": 3.26}, "structure": {"cell": {"a": 7.278, "b": 4.94, "c": 8.404, "beta": 104.05}, "sites": [["K", "2e", 0, 0.4706, 0.25], ["Ba", "2f", 0.5, 0.7687, 0.25], ["Au", "2a", 0, 0, 0], ["S", "4g", 0.2797, 0.247, 0.0415]], "relaxed_in": "r²SCAN+rVV10", "starting_structure": "a calculated one from the Alexandria database"}, "ground_state": {"method": "r²SCAN+rVV10", "program": "dft", "energy_above_hull_meV_per_atom": 44, "band_gap_eV": 2.52, "band_gap_with_spin_orbit_eV": 2.38, "magnetic_order": "none"}, "run_times": {"this_property": ["HSE06 single point with band energies, 2 runs (10 atoms): 13 s (18 k-points, bands at 2 k-points) and 19 s (36 k-points, bands at 8 k-points) on 16 vCPUs (Intel Xeon).", "HSE06+SOC single point with band energies (10 atoms, 18 k-points, bands at 2 k-points): 67 s on 16 vCPUs (Intel Xeon).", "Together these used 26 vCPU-minutes."]}}